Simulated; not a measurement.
{"formula": "BaAuIn2Ga", "space_group": "I4mm", "property": "Mössbauer parameters", "of": {"nucleus": "197Au"}, "method": {"name": "r²SCAN", "program": "dft", "known_error": "Those of linear gold(I) were 11 to 38% too small, and those of square-planar gold(III) up to 1.9 mm/s off, most of all where the measured one is near zero."}, "notes": ["Spin–orbit coupling is left out, which can move the gradients at and beside Au and In. In our tests it moved some heavy elements' by next to nothing, and Bi's in Bi₂Se₃ by over half.", "The line was fitted to shifts from −1.47 to +2.45 mm/s, so one outside that range may be further off."], "structure": {"cell": {"a": 4.685, "c": 11.765}, "sites": [["Ba", "2a", 0, 0, 0], ["Au", "2a", 0, 0, 0.3856], ["In", "4b", 0, 0.5, 0.2485], ["Ga", "2a", 0, 0, 0.605]], "relaxed_in": "r²SCAN", "starting_structure": "a guess, made by putting other elements into another crystal's structure, and relaxing or resizing it with learned potentials"}, "values": {"sites": {"Au": {"isomer_shift_mm_per_s": null, "quadrupole_splitting_mm_per_s": -0.95, "Vzz_1e21_V_per_m2": -8.95, "asymmetry": 0, "Vzz_axis": "along c (towards a neighbouring Ga)"}}}, "ground_state": {"method": "r²SCAN", "program": "dft", "energy_above_hull_meV_per_atom": 0, "magnetic_order": "none"}, "notes_on_the_results": {"notes": ["The parameters are for atoms at rest. Velocities are for the γ ray of 77.3 keV. The splitting has the sign of eQVzz, for the ground level's tabulated quadrupole moment Q of +547 mb (Stone, IAEA, INDC(NDS)-0833, 2021).", "At Au the isomer shift comes out as +3.90 mm/s.", "By Löwdin's projections in the DFT code, Au's d orbitals hold 9.62 electrons, and dxy + dx²−y² − (dxz + dyz)/2 − dz² is +0.02, with z along the axis of Vzz. These counts move charge from anions to cations, so they compare only between sites with like neighbours, and to about 0.03 electron. A positive imbalance makes Vzz more positive, but uneven p orbitals, which aren't counted, often outweigh it.", "The isomer shift is against a source in Pt, from the density at the nucleus by a straight line that is fitted to the measured shifts of 12 sites. It misses those by nearly a fifth of their range, so the shift isn't given as a value."]}, "run_times": {"this_property": ["r²SCAN single point with electric field gradients (5 atoms, 3,087 k-points): 34 s on 4 vCPUs (Intel Xeon).", "r²SCAN single point with electric field gradients on a coarser k-mesh as a check (5 atoms, 1,600 k-points): 42 s on 4 vCPUs (Intel Xeon).", "r²SCAN single point (5 atoms, 864 k-points): 30 s on 4 vCPUs (AMD EPYC).", "Together these used 7.1 vCPU-minutes."]}}